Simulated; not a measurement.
{"formula": "Ta5Ge3", "space_group": "I4/mcm", "property": "plasma frequency and Fermi velocity", "method": {"name": "r²SCAN", "program": "The DFT code and BoltzTraP2 26.3.1", "known_error": "In our tests on 28 metals, its plasma frequencies missed the measured ones by 13% in the median and were mostly too high, most of all in the magnets Fe and FeSn, at 1.7 and 2.6 times the measured."}, "notes": ["BoltzTraP2 interpolated the bands from 1352 irreducible k-points. The sums over the Fermi surface are at 300 K, without spin–orbit coupling. The plasma frequency is Drude's, unscreened. All electrons are taken to have one mean free path λ, which isn't calculated. Correlations that make electrons heavier are left out."], "values": {"plasma_frequency_eV": 4.01, "rms_fermi_velocity_1e5_m_per_s": 5.23, "resistivity_times_mean_free_path_1e-16_ohm_m2": 16.7, "lowest_plasma_frequency_eV": 3.85, "highest_plasma_frequency_eV": 4.08, "resistivity_times_mean_free_path_along_best_axis_1e-16_ohm_m2": 16.2, "resistivity_times_mean_free_path_along_worst_axis_1e-16_ohm_m2": 17.8}, "structure": {"cell": {"a": 6.627, "c": 12.024}, "sites": [["Ta", "4c", 0, 0, 0], ["Ta", "16l", 0.1609, 0.6609, 0.1539], ["Ge", "4a", 0, 0, 0.25], ["Ge", "8h", 0.364, 0.864, 0]], "relaxed_in": "r²SCAN", "starting_structure": "a calculated one from the Materials Project"}, "ground_state": {"method": "r²SCAN", "program": "dft", "energy_above_hull_meV_per_atom": 0, "magnetic_order": "none"}, "notes_on_the_results": {"notes": ["The plasma frequency is 4.08 eV in the ab plane and 3.85 along c, with a root mean square of 4.01.", "The resistivity times λ is 16.2 × 10⁻¹⁶ Ω m² in the ab plane and 17.8 along c, with a harmonic mean of 16.7."]}, "run_times": {"this_property": ["r²SCAN single point with band energies, 10 runs (16 atoms, 200 k-points): from 6 s (bands at 38 k-points) to 99 s (bands at 676 k-points) on 16 vCPUs, summing to 6.2 min.", "BoltzTraP2, band interpolation and Boltzmann transport, 5 runs (16 atoms, 8 bands): from 5 s (38 irreducible k-points) to 16 s (1,352 irreducible k-points) on 4 vCPUs (AMD EPYC), summing to 38 s.", "Together these used 1.7 vCPU-hours."]}}